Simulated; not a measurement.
{"formula": "Mg2Ag4Sn", "space_group": "Immm", "property": "Bader charges", "method": {"name": "r²SCAN, with Bader's analysis of the density", "program": "our DFT code", "known_error": "In our tests on over 100 crystals, our DFT code's and VASP's mean charges of an element differed by 0.01 e in the median, and by about 0.3 e at most, in perchlorates, where our DFT code's match a calculation with all the electrons."}, "notes": ["Sites are numbered by element in the order of the structure's list, and are given only where an element's atoms differ by 0.05 e or more.", "A Bader charge is not an oxidation state: in a salt it's usually smaller, and in an alloy it also counts how the atoms share the space.", "Our own script averages the atoms' charges, and gives any maximum of the density on a bond between two like atoms of a non-metal or metalloid to those atoms.", "Electrons between the atoms, as in an electride, count as an atom's unless the density has a maximum there.", "The values leave out spin–orbit coupling."], "values": {"mean_charges_e": {"Mg": 1.53, "Ag": -0.57, "Sn": -0.79}, "charges_of_unlike_sites_e": {"Ag1": -0.72, "Ag2": -0.42}, "mean_basin_volumes_Å3": {"Mg": 7.2, "Ag": 22.4, "Sn": 34.6}}, "structure": {"cell": {"a": 3.341, "b": 4.613, "c": 17.957}, "sites": [["Mg", "4i", 0, 0, 0.392], ["Ag", "4i", 0, 0, 0.1346], ["Ag", "4j", 0.5, 0, 0.2645], ["Sn", "2b", 0, 0.5, 0.5]], "relaxed_in": "r²SCAN", "starting_structure": "a calculated one from the Alexandria database"}, "ground_state": {"method": "r²SCAN", "program": "our DFT code", "energy_above_hull_meV_per_atom": 73, "magnetic_order": "none"}, "run_times": {"this_property": ["Our DFT code, r²SCAN single point with Bader charges (7 atoms, 640 k-points): 39 s on 4 vCPUs (Intel Xeon)."]}}